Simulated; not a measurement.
{"formula": "CdBeS2", "space_group": "Pna2_1", "property": "point defect", "of": {"defect": "S vacancy", "site": ["S", "4a", 0.1111, 0.1543, 0.5927]}, "method": {"name": "r²SCAN supercell at one k-point, searched from several starting structures in PBEsol, corrected for its size, and set against HSE06's band edges", "program": "VASP 6.6.1, with our DFT code for the band edges and the permittivity, and pydefect 0.10.1 for the correction", "known_error": "Seven anion vacancies' levels were 0.6 eV from measured ones on average; formation energies were 0.5 eV off for Schottky and Frenkel pairs, nearly all in halides, and a like calculation of neutral oxygen vacancies was 0.8 eV off."}, "notes": ["The remaining notes are on the crystal's structure and ground state.", "The gap in r²SCAN is typically 20 to 30% too narrow, by our tests."], "caution": "Some of these results are doubtful; see the notes after them.", "structure": {"cell": {"a": 6.443, "b": 7.657, "c": 6.196}, "sites": [["Cd", "4a", 0.0892, 0.1223, 0], ["Be", "4a", 0.0707, 0.6257, 0.0008], ["S", "4a", 0.0502, 0.596, 0.6592], ["S", "4a", 0.1111, 0.1543, 0.5927]], "relaxed_in": "r²SCAN", "starting_structure": "a calculated one from the Alexandria database"}, "values": {"host_band_gap_eV": 3.6, "stable_charges": [2, 0, -2], "further_charges_may_be_stable": true, "transition_levels": [{"charges": "+2/0", "above_valence_band_eV": 1.53, "below_conduction_band_eV": 2.06}, {"charges": "0/-2", "above_valence_band_eV": 3.6, "below_conduction_band_eV": 0.0}], "formation_energy_with_fermi_level_at_valence_band_top_eV": {"+2": -1.45, "+1": 0.28, "0": 1.61, "-1": 5.3, "-2": 8.8}, "formation_energy_with_fermi_level_in_mid_gap_eV": 1.61, "growth_for_these_energies": {"favours_the_defect": "most", "chemical_potentials_from_elements_at_0_K_eV": {"S": -1.62}, "in_equilibrium_with": ["the phases into which the crystal would decompose, in its place", "elemental Cd", "solid CdS from the Materials Project"]}, "opposite_growth": {"chemical_potentials_from_elements_at_0_K_eV": {"S": 0.0}, "in_equilibrium_with": ["the phases into which the crystal would decompose, in its place", "elemental S"], "adds_to_formation_energy_eV": 1.62}, "capture_of_a_carrier": {"charge_before": 2, "captures": "electron", "zero_phonon_line_eV": 1.86, "relaxation_energy_eV": 1.18, "mean_phonon_energy_meV": 16, "huang_rhys_factor": 72.7, "classical_barrier_to_nonradiative_capture_eV": 0.1, "emission_peak_if_radiative_eV": 0.68, "emission_width_at_300_K_eV": 0.59}}, "ground_state": {"method": "r²SCAN", "program": "our DFT code", "energy_above_hull_meV_per_atom": 31, "magnetic_order": "none"}, "notes_on_the_results": {"notes": ["Charges from +2 to −2 were calculated, in a supercell of 64 atoms whose images lie 11.8 Å apart. There, at one mean-value k-point, away from Γ, VASP relaxed 15 defect structures with PBEsol, and then, with r²SCAN, the best at each charge that the defect held. A relaxation stops, often at its first step in the second functional, once it is predicted to gain under 4 meV more in the first or 8 meV in the second, and that gain is counted. One that runs out of steps may have up to 50 meV left. The size correction (after Kumagai and Oba) uses a static permittivity of 8.5 to 9.1 by axis. Of two sites it is on the one that is lowest at a charge of +2, by 0.14 eV in PBEsol. Its other charges were started only there, and on another site its levels may differ.", "Aligned by the mean electrostatic potential, HSE06's valence-band top lies 0.41 eV below r²SCAN's, and its conduction-band bottom 0.13 eV above r²SCAN's, whose gap is 3.05 eV with the supercell's settings. Unless it is said below, a deep level stays put while those edges move, so its depth changes by that edge's shift.", "The level (+2/0) takes more than one electron at once (negative U), and there the charge +1 lies 0.20 eV higher. The level (0/−2) takes more than one electron at once, but there the charge −1 lies 0.09 eV higher, so near that a negative U isn't shown.", "At a charge of +2, its 2 nearest Be (at first 2.13 Å away) move about 0.6 Å outwards, and its 2 nearest Cd (at first 2.54 Å away) move about 0.55 Å outwards. At a charge of 0, its 2 nearest Be (at first 2.13 Å away) move about 0.45 Å outwards, and its 2 nearest Cd (at first 2.54 Å away) move about 0.6 Å inwards. At a charge of −2, one Cd atom nearby moves 1.5 Å towards the site, and then has 2 Cd at 2.59 to 2.67 Å, 1 S at 2.71 Å and 1 Be at 2.76 Å, while one other Cd atom moves 1.3 Å towards the site.", "These energies put the crystal 31 meV per atom above its competing phases of other formulas, so it is taken as level with them, which narrows the chemical potentials' range or fixes them.", "At a charge of +2 the defect can capture an electron from the conduction-band bottom, which frees 1.86 eV. The atoms then move, by 12.4 amu^½ Å in mass-weighted distance, and give 1.18 eV to phonons, so the emission peaks at 0.68 eV. Of that relaxation, 0.10 eV is the correction for the cell's size, mostly for the ions' polarisation beyond it. The motion and its forces are only those within the cell. By the forces that set off that motion, the phonons' mean energy is 16 meV, and so the Huang–Rhys factor is 73. That makes the band 0.33 eV wide at half its height in the cold, and 0.59 eV at 300 K. The two states' parabolas cross 0.10 eV up, which is the classical barrier to capture without light. Any error in HSE06's gap passes into these energies. This capture is at the level (+2/+1), 1.74 eV above the valence-band top and 1.86 eV below the conduction-band bottom. That isn't among the levels above, since the state at a charge of +1 misses being stable by 0.20 eV where it comes nearest. In that state, with one unpaired electron and 59% of the atoms' spin on two Cd and one S, its 2 nearest Be (at first 2.13 Å away) move about 0.55 Å outwards, and its 2 nearest Cd (at first 2.54 Å away) move about 0.25 Å inwards. Stiff modes rule the phonons' mean energy, so the Huang–Rhys factor is a lower bound. In our tests in GaN, this method's emission peaks were 0.15 to 0.9 eV too low.", "That near the conduction-band bottom, and at so high a charge, (0/−2) may not lie in the gap at all, given the error of the correction for the cell's size.", "With the Fermi level less than 0.73 eV above the valence-band top its energy is below zero, so it would form until it had pushed the Fermi level back.", "The level (0/−2) lies inside r²SCAN's own conduction band, and would leave the gap if it moved with that edge to HSE06's. Only the nearest neighbours are listed, so longer bonds may be left out. HSE06 often makes so wide a gap too narrow, by a few tenths of an eV or, in the widest, by over 2 eV, so levels may lie further from one edge or both than is given, and one just inside the true gap may be missed. The edges' error also passes into the formation energies of charged states, and of those with a shallow or localised carrier."]}, "run_times": {"this_property": ["Our DFT code, r²SCAN single point (16 atoms, 36 k-points): 12 s on 4 vCPUs (AMD EPYC).", "Our DFT code, HSE06 single point (16 atoms, 3×3×3 k-mesh): 41 s on 16 vCPUs (AMD EPYC).", "Our DFT code, r²SCAN single point with band energies (16 atoms, 64 k-points, bands at 4 k-points): 17 s on 4 vCPUs (AMD EPYC).", "Our DFT code, r²SCAN DFPT Γ-point phonons, permittivity and Born charges with their ground state (16 atoms, 36 k-points, further k-points of its own for the field's response): 2.8 min on 4 vCPUs (Intel Xeon 6975P-C).", "pydefect, finite-size charge corrections, 17 runs: 2 to 3 s each on 4 vCPUs (AMD EPYC), summing to 44 s.", "Its runs, timed or not, include those on the perfect crystal, and any on an element, but not those behind its hull of competing phases."]}}